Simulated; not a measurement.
{"film": "amorphous In–Zn oxide (In:Zn = 5:1)", "defect": "one added F", "series": "Added F atoms in amorphous In–Zn oxide (In:Zn = 5:1), from site to site", "method": "Plane-wave PAW DFT in our DFT code, at the one k-point (¼, ¼, ¼) and at the film's own fixed lattice. r²SCAN found the structures, with the middle of a smooth cutoff at 330 eV in the searches and then at 540 eV. HSE06, DD-PBE0 and HISS are single points at those structures, at 510 eV. DD-PBE0 has 1/ε∞ = 0.244 of exact exchange, by the film's calculated ε∞, and HISS is a double range-separated hybrid. An even number of electrons was relaxed without spin, and then tested for a lower magnetic state in r²SCAN, but not in the hybrids. \"HSE06, relaxed\" is no single point, but has each structure converged again in HSE06. At each charge DFT relaxed starting structures about the site. Where a first round of those gave a form of the wanted sort, with an even number of electrons, a learned potential proposed more. The lowest form of that sort was taken, which needn't be the lowest in the cell. Where hops were searched, it then settled, step by step, into any lower minimum that it reaches with its charge kept, either over less than 0.2 eV or, if that minimum is no hop away, by a way no higher than its lowest hop. The film wasn't annealed about it. Only the ion F⁻ was searched, between the film's atoms or in the place of an O that it pushes out. The first starts lay within about 3.5 Å of the chosen O, and were followed wherever they relaxed to. A formation energy has the Fermi level at the same method's conduction edge, counts F from ½F₂ at rest, and has Kumagai and Oba's correction for a charge's images. The edges are from a 2×2×2 mesh through Γ. Electrons that spread over more than a quarter of the atoms are the band's, and give no value. Atoms' charges and spins, lengths and harmonic wavenumbers are r²SCAN's, the last with all but the defect's own atoms held. A free energy adds the ideal gases, those atoms' modes and an O₂'s spin states, less the chosen O's three modes for each O of the film that those atoms include or replace, and no other change in the film's vibrations or edges. To see whether the glass itself had relaxed, each of r²SCAN's forms was undone and relaxed, which can miss a gain. A form one hop away wasn't, and may include one. It's the end of a hop that was recorded, and others may end lower. In, Ga and Zn count as bonded to O, F or N within 2.65, 2.35 and 2.5 Å, and to Cl within 0.35 more. Two anions are bonded within 2.1 Å, or 2.3 with Cl. A metal's count of O leaves out an added O₂. Its bond to O is broken or made if it passes that length by 0.15 Å on both sides. Coordinates are in Å from the middle of the defect's anions, or from the O that has most of a lone hole, as are a form's distances to the chosen site and to other forms. The film's change leaves out any atom that is added or taken out, with its bonds.", "film's_making": "The film is modelled by 7 cubic, periodic and stoichiometric cells of 174 atoms, with no surface and no hydrogen of their own. A learned potential cooled each from a melt, at 30 K/ps from 1,900 to 700 K, at no pressure. Most compositions were cooled more slowly, but those like this one then tend to crystallise. 1 more of this film's cells was dropped for beginning to crystallise. r²SCAN relaxed the cells to zero pressure, though a cube keeps a shear stress of about 1 GPa, and aged them: it put a vacancy (neutral, and +2) or a proton at each O, or a hydride beside each metal atom, relaxed, undid that and relaxed again, and kept any form that was over 0.04 eV lower with no O–O or metal–metal bond. A wider search can still find lower ones. A sputtered or ALD film isn't made so, and its structure may differ.", "known_errors": "At 30 sites of ten such defects in three compositions, r²SCAN's search was repeated with up to twice the starts and other random shakes. Of their 55 forms, 51 kept their energy within 0.05 eV. The other four differed by 0.3 to 0.5 eV (20 to 35% of r²SCAN's mean gap), two each way, so a search can miss a lower form. In cells four times as large, relaxed again in r²SCAN at the lower cutoff and with no new search, 55 formation energies moved by 0.13 eV, and 39 levels by 0.12 (root mean squares; both about 9% of that gap). Those of charged added O, of two holes and of two trapped electrons moved by up to 0.5. At the same structures, 16 r²SCAN levels differed in VASP by 0.04 eV, and 47 formation energies by 0.08 (root mean squares; 3 and 6% of that gap).", "lab_check": "No energy or level of this defect in an amorphous film was compared with a measurement, so those and their trends with composition are unchecked. In crystals, the enthalpies of making ZnF₂ and GaF₃ from their metals' oxides and F₂, with O₂ given off, were compared with measured ones, at 298 K and with r²SCAN's harmonic modes. HSE06's were 2.5% off (0.05 eV for each F; a root mean square), within our bar of 0.2 eV, r²SCAN's and DD-PBE0's 3%, and HISS's 6%. HSE06's gap of amorphous InGaZnO₄ is 21% under measured ones, and DD-PBE0's and HISS's are 8 to 9% over.", "cell": {"atoms": "In60 Zn12 O102", "side_Å": 13.26, "film's_density_g/cm³": 6.63}, "site": "cell 7, site 101, an O that was chosen at random, apart from its cell's others", "cell's_gap_eV": {"r²SCAN": 0.7, "HSE06": 1.76, "DD-PBE0": 2.39, "HISS": 2.64, "HSE06, relaxed": 1.83}, "calculated_static_permittivity_in_the_correction": 15.4, "charges": [{"charge": "−1", "starting_structures": "45", "it_is": "a fluoride ion", "its_anions": [{"atom": "F", "its_metals_(and_how_many_O_each_has)": "In at 2.19 Å (5 O), In at 2.25 Å (5 O), In at 2.34 Å (5 O)", "Bader_charge_e": -0.8}], "from_the_chosen_site_Å": 4.35, "film's_change": {"furthest_move": "O by 0.44 Å", "bonds_broken": "1 In–O"}, "atoms_within_3.5_Å_xyz": "F 0.00 0.00 0.00; In -0.47 0.89 -1.95; In -1.16 0.35 1.89; In 1.53 1.53 0.89; Zn 1.50 -1.48 1.42; O 0.23 -1.08 -2.32; O 0.85 0.04 2.44; O -0.63 2.27 1.12; O 2.62 -0.25 0.21; O -2.18 -1.29 1.00; O 1.10 2.29 -1.05; In 2.18 -1.16 -1.72; O -2.53 0.54 -1.59; O 0.38 -3.11 1.09", "its_own_atoms'_wavenumbers_cm⁻¹": [392, 276, 264], "formation_energy_eV": {"r²SCAN": -2.65, "HSE06": -2.6, "DD-PBE0": -2.89, "HISS": -3.37, "HSE06, relaxed": -2.64}, "of_which_the_images'_correction_in_r²SCAN_eV": 0.08, "to_add_for_a_free_energy_eV": {"against": "1 bar of F₂", "100 °C": 0.34, "250 °C": 0.46}}], "note_on_the_runs": "A run of rough relaxations has up to four, with the time of all and the steps of the longest.", "run_times": ["rough r²SCAN relaxations of a search, in our DFT code, 13 runs (174 to 175 atoms): 72 to 2,808 s each on 4 vCPUs (AMD EPYC, Intel Xeon).", "relaxations with a learned potential, and not DFT (175 atoms): 7 s on one shared H100.", "r²SCAN relaxation and single point, in our DFT code (175 atoms): 217 s on 8 vCPUs (Intel Xeon).", "single points in HSE06, DD-PBE0, HISS, with the search for lower states, in our DFT code (175 atoms): 40 s on one H100.", "HSE06 relaxation and single point, in our DFT code (175 atoms): 30 s on one H100.", "r²SCAN force constants by finite differences, in our DFT code, 2 runs (174 to 175 atoms): 276 to 473 s each on 8 vCPUs (AMD EPYC, Intel Xeon).", "the molecule F₂ in each method, with its modes, in our DFT code (2 atoms): 262 s on 8 vCPUs (AMD EPYC 9755).", "rough r²SCAN relaxations of a search, in our DFT code (174 atoms): 8 s on one H200.", "r²SCAN relaxation and single point, in our DFT code (174 atoms): 17 s on one H200.", "single points in HSE06, DD-PBE0, HISS, with the search for lower states, in our DFT code (174 atoms): 43 s on one H200.", "HSE06 relaxation and single point, in our DFT code (174 atoms): 25 s on one H200.", "single points in r²SCAN, HSE06, DD-PBE0, HISS, with the search for lower states, in our DFT code (174 atoms): 135 s on one H200.", "single points in HSE06, with the search for lower states, in our DFT code (174 atoms): 39 s on one H200."]}